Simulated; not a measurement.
{"formula": "K2Bi(IO3)5", "space_group": "Aem2", "property": "refractive index and optical absorption", "method": {"name": "r²SCAN with spin–orbit coupling, by independent particles, with the shift that would give HSE06's gap without the coupling, and without excitons, local fields or phonons", "program": "dft", "known_error": "In our tests it missed 15 measured gaps of compounds of Tl, Pb or Bi by 0.4 eV on average, mostly too low, and eight refractive indices were 4% too high."}, "notes": ["Each transition is smeared by 0.1 eV, which limits how well an onset is placed.", "The remaining notes are on the crystal's structure and ground state.", "With spin–orbit coupling a gap in r²SCAN is usually too narrow, so it needn't be nearer the real one than the gap without."], "caution": "The crystal's structure or ground state is in some doubt; see the notes after the results.", "values": {"refractive_index_at_long_wavelengths": 2.0, "electronic_permittivity": 3.98, "refractive_index_at_589_nm": 2.06, "refractive_index_at_589_nm_by_polarisation": {"along a": 2.04, "along b": 2.09, "along c": 2.05}, "birefringence_at_long_wavelengths": 0.04, "birefringence_at_589_nm": 0.047, "abbe_number": 21, "onset_of_direct_absorption_at_1_per_μm_eV": 4.08, "onset_above_band_gap_eV": 0.12, "onset_of_direct_absorption_at_10_per_μm_eV": 4.39, "direct_absorption_at_589_nm_per_μm": 0, "efficiency_of_an_ideal_solar_cell_0.5_μm_thick_by_direct_absorption_percent": 0.0}, "structure": {"cell": {"a": 8.233, "b": 23.176, "c": 8.225}, "sites": [["K", "4a", 0, 0, 0], ["K", "4c", 0.4916, 0.25, 0.0097], ["Bi", "4b", 0.5, 0, 0.4302], ["I", "4c", 0.0498, 0.25, 0.4769], ["I", "8d", 0.2432, 0.1361, 0.7809], ["I", "8d", 0.2654, 0.1055, 0.2683], ["O", "4c", 0.0968, 0.25, 0.6948], ["O", "8d", 0.0624, 0.0778, 0.2456], ["O", "8d", 0.1883, 0.192, 0.4229], ["O", "8d", 0.197, 0.1679, 0.9778], ["O", "8d", 0.286, 0.0634, 0.8538], ["O", "8d", 0.3039, 0.0794, 0.4761], ["O", "8d", 0.381, 0.0423, 0.1875], ["O", "8d", 0.4451, 0.166, 0.7566]], "relaxed_in": "r²SCAN", "starting_structure": "a measured one from the Crystallography Open Database"}, "ground_state": {"method": "r²SCAN", "program": "dft", "energy_above_hull_meV_per_atom": 0, "magnetic_order": "none"}, "notes_on_the_results": {"notes": ["Every transition is moved up by 0.85 eV, which without the coupling would make the least direct gap 4.32 eV, as in HSE06. The coupling narrows r²SCAN's least direct gap by 0.34 eV, to 3.12 eV, which the shift makes 3.98 eV. It narrows r²SCAN's band gap by 0.34 eV, and the same change turns the 4.31 eV in HSE06 into 3.97 eV.", "The polarisations' onsets lie close together: their spread, from where one reaches 1 per μm to where all do, is 0.05 eV.", "Up to 11 eV, the mean ε₂, smoothed by 0.1 eV, has a peak of 5.2 at 6.5 eV.", "Without the coupling, by the same functional and shift, absorption would reach 1 per μm at 4.39 eV, which is 0.08 eV above its band gap of 4.31 eV; the spread between polarisations would be 0.16 eV; the index at 589 nm would be 2.04; the Abbe number would be 23.0; a film's efficiency would be 0.0%.", "The remaining notes are on the crystal's structure and ground state.", "The ground state's band edges weren't searched for again with spin–orbit coupling, so its gap with that may be too wide.", "Without spin–orbit coupling, a wide gap in r²SCAN of an oxide of Bi is typically within about 10% of the measured edge of absorption."]}, "run_times": {"this_property": ["HSE06 single point with band energies (46 atoms, 15 k-points, bands at 7 k-points): 71 s on 32 vCPUs (AMD EPYC).", "r²SCAN+SOC single point with band energies (46 atoms, 15 k-points, with a search for the band edges over many further k-points): 1.7 min on 16 vCPUs (AMD EPYC).", "r²SCAN+SOC single point with independent-particle optics (46 atoms, 36 k-points, 288-point k-mesh for the optics, 730 bands): 27 min on 16 vCPUs (AMD EPYC).", "r²SCAN single point with independent-particle optics, 2 runs (46 atoms, 365 bands): 1.9 min (24 k-points, 12-point k-mesh for the optics, k·p interpolation between the k-points) and 2.5 min (36 k-points, 288-point k-mesh for the optics) on 16 vCPUs (AMD EPYC).", "Together these used 9.4 vCPU-hours."]}}